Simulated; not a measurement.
{"film": "MoSi2", "face": "tetragonal MoSi₂(112)", "precursor": "MoBr4", "co_reactants": ["SiH3Cl"], "about": "A calculated cycle of thermal atomic layer deposition (ALD), in growth on one face of the film itself, so it says nothing of nucleation on another material. Its values are calculated, and use a measurement only where they say so. The precursor and the process may never have been tried, and volatility wasn't calculated. * marks an adsorbed species, (g) a gas and (s) a solid. Formulas show which atoms are joined, and no multiple bonds.", "caveat": "In rev-vdW-DF2's tests of this slab with Cl, CO and an adatom, a finer k-mesh than the energies' moved an energy of adsorption by up to 0.02 eV (1.8%), a wider cell (where the site was the same) by 0.03 eV (2.3%), and more held layers by 0.09 eV (7.4%), where the percentages are of those energies' mean size. Its outer atoms shift off their symmetric places, in patterns that lie within 0.02 eV a cell of one another. The film is taken to be this form of the crystal, though it may grow in another, or be amorphous.", "series": ["Thermal ALD on tetragonal MoSi₂(112) with SiH3Cl, in which the metal's precursor changes", "Thermal ALD on tetragonal MoSi₂(112) from MoBr4, in which the co-reactant changes", "Thermal ALD from MoBr4 and SiH3Cl, in which the film or its face changes"], "conditions": "MoBr4 at 10 Pa for 2 s, then SiH3Cl at 100 Pa for 10 s, each followed by 5 s in vacuum.", "method": {"slab": "The slab was cut from the crystal at rev-vdW-DF2's lattice (a = 3.215, c = 7.867 Å), and is 8.3 Å thick, with its lowest 57% of atoms held and Si outermost. In rev-vdW-DF2 it had the lowest surface energy of 19 endings of 9 low-index faces that aren't polar, each in its smallest cell, at chemical potentials midway between those of the film's equilibria with its two neighbouring solids.", "dft": "Plane-wave PAW DFT in our DFT code. Each adsorbed fragment and each step was calculated alone on a slab about 11 to 14 Å wide. Learned potentials proposed poses and paths, and rev-vdW-DF2 gave the structures and the adsorbates' harmonic vibrations. r²SCAN+rVV10, optB88-vdW and RPBE are single points on those. optB88-vdW is close kin to rev-vdW-DF2, so their agreement shows little. RPBE has no dispersion, and can leave a molecule unbound on those structures, which acts as a false barrier to its landing, so its kinetics means little for bulky precursors.", "network": "The steps were listed by rule: the loss of each ligand, the scissions of small fragments, chosen transfers of H and of ligands, and the ways to volatile products. A step outside that list may be faster. A metal complex or silane that any of our cycles doses is taken only in the pose in which it lands, even where a step makes it on the face. Some have a form that is lower by 0.2 to about 2 eV, so such a step can be far too slow.", "rates": "Harmonic transition-state theory, on the adsorbates' own modes less a saddle's lowest, with those under 50 cm⁻¹ raised to that, and ideal gases with their full entropy. There's no tunnelling, and equivalent paths count once. Diffusion and a molecule's landing in its adsorbed state are assumed to have no barrier. An atom joins or leaves a solid, with no barrier, as a bare adatom. On a flat face a lone one usually lies well above the solid, so the last ligand may leave more easily at a real step or island. A metal atom can also do so with one of the face's O, as at a kink, and in a further run with one halogen. Either can give etching, which may or may not be real. Where DFT's layers of a compound film's own elements, or of Al or Zn, gather into islands, atoms also pass straight between those and the solids, which can speed etching as well as growth, though a step's values are a lone adatom's. Other atoms first have to leave theirs.", "simulation": "Our own mean-field rate equations, with 15 sites a nm² and nothing fitted to measurements, ran from the clean face for up to 100 cycles. Residues can go on building up for thousands, so even a growth that isn't marked as still changing may later fall, or stop. By-products never return, one with a metal, Si or B but no C or H leaves no faster than its vapour pressure in that functional allows (where it isn't also a reactant, and the calculated solids and 100 Pa of O2 can make it up; RPBE's is often many powers of ten above the others', and can give false etching), and the face keeps its structure. In a cycle, residues stay on top and block the face, and a solid that their chemical potentials favour is only noted. The precursor was also run by itself, on the steps that all its cycles on this face share, and once more with its metal's carbides, nitrides, oxides and phosphides free to grow and one atomic layer of the film within reach. Any carbon of its own can also become graphite, with no barrier, in a third such run, and in no other. In those three its own O, and its N except on a nitride, are crowded as its other fragments are. No other solid has a surface of its own, so the model can miss the growth of an oxide that ends a real window. The cycles ended sooner only where they repeated exactly, or were very slow to integrate. Any others are marked as still changing if their deposit varied by over 5% plus 0.005 atoms a nm² in the last 30, unless they swing. A swing's mean can depend on the time steps. The metal and each calculated compound of the film's two elements can grow, with no barrier to nucleation or to mixing, though a bare metal atom reaches a compound only through its pure solid, and one atomic layer of the earlier film can react in each cycle, or in the whole of a reactant's run by itself. Many windows rest on that depth. Si or B that nothing takes up stays adsorbed, so its dose limits itself by assumption. Bare foreign adatoms that are under 1e-20 a site name no solid, unless the face also holds islands of them, or bare carbon chains.", "crowding": "A fragment's binding weakens as in DFT's layers of it, or of one with the same two or more atoms other than H, and steeply beyond the densest, which a small cell can make too sharp for a large ligand. Any other, and NH3, is raised by the layer's spreading pressure times its van der Waals footprint, and if it's volatile by at most its binding. Any attraction in DFT's layers is left out, unless single atoms gather into islands. A gas with a calculated vapour pressure counts as volatile above 1e-4 Pa, a sharp switch that can itself start or stop the growth. Only this cycle's own layers lend their curves, so another cycle on this face may crowd the same fragment differently. A molecule that may lie on top of the layer takes almost no room, so one that evaporates slowly can pile up past a layer. A metal complex's saddle is raised as its reactants are, and any other by the mean of its two sides. There are no hydrogen bonds between unlike species, so NH3 and H2O are hindered too much. In 5678 of our rev-vdW-DF2 calculations of a fragment or a saddle in a layer of another, made after this rule was chosen, the mean rise was 0.52 eV, and 0.80 eV by this rule, whose mean error was 0.50 eV (77% of the rises' mean size). 40% of those layers were of O, CO, Cl or F, and 75% on pure metals. A full layer can jam, since a step's products need their whole size in it, which can give a false lack of growth. Growth can be very sensitive to those sizes: making one residue 7% smaller cut one cycle's a hundredfold, and giving fragments that differ only in H their own sizes, in place of one, moved some onsets by over 200 K, in several functionals alike. The model also assumes that H crowds only H, that bare metal atoms crowd only each other, that a co-reactant's own O, N, halogen, Si, B, Al or Zn species crowd only each other (but for O beside a halide or oxide precursor), and that all the rest crowd each other. In DFT's layers those groups do crowd each other. The assumption stands in for a real layer's defects and for reactions on top of it, so the groups' amounts can add up to more than a real face holds. One further run has a single group."}, "checks_against_measurements": ["This model missed our pass mark against published processes (70% of each outcome right, and temperatures within 50 K, better than guessing their median and 75% in order). So did an earlier version, whose cases guided its changes. It ran at its own doses, on flat faces, and is fitted to no case, but wasn't built blind to any. Growth counted, self-limited or not, at any temperature that the paper tried, unless one foreign solid stayed favoured. The figures are rev-vdW-DF2's. Its new cases are too few for a pass. Of 6 processes that grew the metal, it grew it in 3, but all of those are just old cases with one more dose. In 6 that grew an oxide or a nitride, it grew no metal, but nothing else either. For 7 precursors, its temperatures of decomposition were a mean 219 K from the published ones (42% of the absolute temperature; +162 K with its sign), or 120 K (23%; +40 K) if their carbon can become graphite, against 85 K for guessing their median. Many of the published ones are only upper bounds, and one is disputed. On the old cases, which are no test of the changes, it grew the metal in 19 of the 24 that did (RPBE in 4, and rev-vdW-DF2 in 2 if every adsorbate crowds every other), and wrongly in 3 of the 11 that didn't. It was off by 78 K (16%; +58 K) in 18 lowest reported temperatures of growth, against 47 K for guessing, and by 267 K (50%; +255 K) in 8 of decomposition, or 126 K (24%; +37 K) with graphite, against 86 K. Temperatures outside 50 to 650 °C count as those ends, and without graphite 9 of the 15 precursors didn't decompose below 650 °C. Most of the processes that grew the metal burn the ligands of Ru, Rh or Ir, and none confirms the model's growth from a chloride, or of a silicide or an aluminide.", "Against the tabulated enthalpies of 26 whole reactions of 12 precursors (halides, carbonyls and RuO₄), for each molecule of precursor, the mean absolute error was 1.57 eV (47% of the mean size) in rev-vdW-DF2, 1.59 (47%) in r²SCAN+rVV10, 1.94 (57%) in optB88-vdW and 1.76 (52%) in RPBE. Every one was too far uphill in every method, so the methods' spread doesn't show this error. VASP repeated three of them in all but RPBE, and was a further 0.05 to 0.36 eV uphill (2% to 13% of the error). In rev-vdW-DF2, 93 differences between them of over 0.3 eV (5.1 on average) were 15% off, and 95% had the right sign. So rev-vdW-DF2 missed our pass mark (0.5 eV and 15%). For 3 that burn two precursors' ligands, the mean absolute error was 5.53 eV (8.9% of the mean size) in rev-vdW-DF2, 4.46 (7.1%) in r²SCAN+rVV10, 5.67 (9.1%) in optB88-vdW and 4.88 (7.8%) in RPBE. So rev-vdW-DF2 missed our pass mark (the same).", "Against 15 barriers of small molecules on Ru, Rh, Ir and NiAl, derived from measurements (three are those of functionals that match molecular beams, one of them RPBE), the mean absolute error was 0.41 eV (46% of the mean size) in rev-vdW-DF2, 0.50 (55%) in r²SCAN+rVV10, 0.35 (39%) in optB88-vdW and 0.16 (18%) in RPBE. On average rev-vdW-DF2 put the 7 from the gas 0.56 eV (77%) too low, the 5 splittings on the surface 0.29 eV (31%) too low and the 3 recombinations 0.28 eV (22%) too high. In rev-vdW-DF2, 29 differences between them of over 0.2 eV (0.87 on average) were 58% off, and 86% had the right sign. So rev-vdW-DF2 missed our pass mark (0.2 eV and 25%, with differences under 50% off and 85% right in sign). RPBE met it. Trends between faces are barely tested. No measured case had a halogen, a precursor or a large ligand, or was on Mo or a silicide.", "Against 9 binding energies of H, O and small molecules on Ru, Rh and Ir, derived from measurements, the mean absolute error was 0.33 eV (29% of the mean size) in rev-vdW-DF2, 0.49 (43%) in r²SCAN+rVV10, 0.33 (29%) in optB88-vdW and 0.29 (25%) in RPBE. In rev-vdW-DF2, all of them were too strong. RPBE's error is mostly that of NH₃ and two alkanes, which it binds too weakly or not at all. In rev-vdW-DF2, 7 differences between them of over 0.2 eV (0.61 on average) were 25% off, and 100% had the right sign. So rev-vdW-DF2 missed our pass mark (0.2 eV and 25%, with differences under 50% off and 85% right in sign). Trends between faces are barely tested. No measured case had a halogen, a precursor or a large ligand, or was on Mo or a compound."], "this_network": {"fragments": 48, "steps": {"with a saddle": 62, "with no saddle on their lowest proposed path": 2, "with an estimated top": 3, "dropped, since a fragment of theirs falls apart by itself": 1}, "layers": 8}, "how_steps_are_given": "Each functional's list is the reaction energy and the barrier (electronic, in eV), and log10 of the rate constant per second at 200, 300 and 400 °C. All are for the bare face, and count from reactants that lie apart, so crowding changes them. A rate is the constant times each reactant's coverage, and a landing's is for one site at its dose's pressure. The bonds and the prefactor are rev-vdW-DF2's, and the prefactor goes with the electronic barrier at 300 °C. The lists of fastest steps rank only scissions, chosen transfers and desorption, and not additions or most other reverse steps, which may be faster.", "cycle": {"simulation": "rev-vdW-DF2's at 400 °C", "outcome": "self-limited growth; a dose converts or removes nearly all of the main solid within reach, so the amounts may depend on that assumed depth", "its mean cycle's balance for each Mo atom, to two figures, without traces but with side reactions, which an endless supply of gas can make huge": "MoBr4(g) + 5 SiH3Cl(g) → 0.0076 Mo5Si3(s) + 0.96 MoSi2(s) + 0.32 SiBr4(g) + SiBr2(g) + 1.8 SiCl2(g) + 6.5 H2(g) + 0.73 HBr(g) + 1.5 HCl(g)", "route": "One closed route along that cycle's net flows, for one unit of MoSi2. Others run beside it, so its net reaction needn't be the balance.", "net": {"reaction": "MoBr4(g) + 8 SiH3Cl(g) → MoSi2(s) + 2 SiBr2(g) + 4 SiCl2(g) + 12 H2(g)", "electronic energy, and free energy at 200, 300 and 400 °C with each gas at 1 bar, in eV": {"rev-vdW-DF2": [3.82, -1.92, -2.98, -4.05], "r²SCAN+rVV10": [6.16, 0.42, -0.63, -1.71], "optB88-vdW": [4.54, -1.2, -2.26, -3.33], "RPBE": [4.5, -1.23, -2.29, -3.36]}, "agreement": "The functionals agree on the sign at 300 °C, where they differ by up to 2.35 eV, or 115% of its mean size.", "by_other_methods": {"about": "Enthalpy at 298 K, partly from measurement. The gases and the solid's free atoms are in each method, in Gaussians, with rev-vdW-DF2's vibrations. The atoms condense by their elements' measured enthalpies of sublimation (CRC Handbook, 2000), and a compound forms from its elements in rev-vdW-DF2. It has no spin–orbit coupling, whose lowering of a heavy atom would put deposition further downhill. No rate or simulation uses it. Against the tabulated enthalpies of 12 reductions of gaseous halides and oxides by H₂, the mean absolute error was 0.46 eV (20% of the mean size) in ωB97M-V, 0.55 (23%) in ωB97M(2) and 0.35 (15%) in CCSD(T). So ωB97M-V missed our pass mark (0.5 eV and 15%). On the 26 reactions by which the slabs' methods were checked, the mean absolute error was 0.72 eV (21% of the mean size) in ωB97M-V, 0.85 (25%) in ωB97M(2) and 0.32 (9.4%) in CCSD(T). On the 3 that burn ligands, the mean absolute error was 1.68 eV (2.7% of the mean size) in ωB97M-V, 1.68 (2.7%) in ωB97M(2) and 0.32 (2.1%) in CCSD(T) (on the 1 that gave a value). No scored case had Rh or Ir.", "enthalpy_at_25_°C_eV": {"CCSD(T)": 3.7, "ωB97M-V": 3.3, "ωB97M(2)": 4.08}}}, "doses": [{"dose": "MoBr4", "sum": "MoBr4(g) + 2 Si* → Mo(s) + 2 SiBr2(g)", "steps": [{"step": "MoBr4(g) → MoBr4*", "rev-vdW-DF2": [-2.99, 0.0, 3.6, 3.6, 3.5], "r²SCAN+rVV10": [-3.01, 0.0, 3.6, 3.6, 3.5], "optB88-vdW": [-2.96, 0.0, 3.6, 3.6, 3.5], "RPBE": [-1.37, 0.0, 3.6, 3.6, 3.5]}, {"step": "MoBr4* → MoBr3* + Br*, with no saddle by assumption", "note": "Many starts of MoBr4* fell apart as they relaxed on the learned potential PET-MAD, so the simulation lets it split and rejoin with no saddle, beside any path that has one. DFT didn't test that.", "reaction_energy_eV": {"rev-vdW-DF2": -2.04, "r²SCAN+rVV10": -2.07, "optB88-vdW": -1.9, "RPBE": -2.21}}, {"step": "MoBr3* → MoBr2* + Br*", "rev-vdW-DF2": [-0.36, 0.08, 11.5, 11.6, 11.7], "r²SCAN+rVV10": [-0.48, 0.08, 11.5, 11.6, 11.7], "optB88-vdW": [0.07, 11.5, 11.6, 11.7], "RPBE": [-0.57, 0.06, 11.6, 11.8, 11.8], "bonds_at_the_saddle": "Mo–Br 2.92 Å", "log10_prefactor": 12.3}, {"step": "MoBr2* → MoBr* + Br*", "rev-vdW-DF2": [-0.04, 0.53, 7.0, 8.0, 8.7], "r²SCAN+rVV10": [0.02, 0.64, 5.8, 7.0, 7.8], "optB88-vdW": [-0.09, 0.51, 7.2, 8.2, 8.8], "RPBE": [-0.21, 0.52, 7.1, 8.0, 8.7], "bonds_at_the_saddle": "Mo–Br 3.16 Å", "log10_prefactor": 12.6}, {"step": "MoBr* → Mo* + Br*", "rev-vdW-DF2": [0.69, 0.91, 2.7, 4.4, 5.6], "r²SCAN+rVV10": [0.7, 1.0, 1.8, 3.6, 4.9], "optB88-vdW": [0.69, 0.92, 2.7, 4.4, 5.6], "RPBE": [0.68, 0.97, 2.1, 3.9, 5.2], "bonds_at_the_saddle": "Mo–Br 3.28 Å", "log10_prefactor": 12.4}, {"step": "Br* + Si* → SiBr*", "times": "2", "rev-vdW-DF2": [0.58, 0.79, 3.5, 5.0, 6.0], "r²SCAN+rVV10": [0.55, 0.84, 3.0, 4.6, 5.7], "optB88-vdW": [0.6, 0.75, 4.0, 5.4, 6.4], "RPBE": [0.61, 0.86, 2.8, 4.4, 5.5], "bonds_at_the_saddle": "Si–Br 2.42 Å", "log10_prefactor": 11.9}, {"step": "SiBr* + Br* → SiBr2*", "times": "2", "rev-vdW-DF2": [0.3, 0.46, 7.1, 8.0, 8.6], "r²SCAN+rVV10": [0.35, 0.57, 5.9, 7.0, 7.7], "optB88-vdW": [0.22, 0.4, 7.7, 8.4, 9.0], "RPBE": [0.43, 0.6, 5.5, 6.7, 7.5], "bonds_at_the_saddle": "Br–Si 2.45 Å", "log10_prefactor": 12.0}, {"step": "SiBr2* → SiBr2(g)", "times": "2", "rev-vdW-DF2": [2.22, 2.22, -5.4, -1.5, 1.2], "r²SCAN+rVV10": [2.57, 2.57, -9.2, -4.7, -1.5], "optB88-vdW": [2.19, 2.19, -5.2, -1.3, 1.4], "RPBE": [1.41, 1.41, 3.1, 5.5, 7.2], "log10_prefactor": 18.0}, {"step": "Mo* → Mo(s)", "reaction_energy_eV": {"rev-vdW-DF2": -0.7, "r²SCAN+rVV10": -0.64, "optB88-vdW": -0.71, "RPBE": -0.48}}]}, {"dose": "SiH3Cl", "sum": "Mo(s) + 8 SiH3Cl(g) → MoSi2(s) + 4 SiCl2(g) + 12 H2(g) + 2 Si*", "steps": [{"step": "SiH3Cl(g) → SiH3Cl*", "times": "8", "rev-vdW-DF2": [-0.34, 0.0, 5.0, 5.0, 4.9], "r²SCAN+rVV10": [-0.35, 0.0, 5.0, 5.0, 4.9], "optB88-vdW": [-0.4, 0.0, 5.0, 5.0, 4.9], "RPBE": [0.14, 0.14, 1.0, 1.5, 1.9]}, {"step": "SiH3Cl* → SiH2Cl* + H*", "times": "8", "rev-vdW-DF2": [-1.08, 0.33, 8.6, 9.1, 9.4], "r²SCAN+rVV10": [-1.24, 0.36, 8.3, 8.8, 9.2], "optB88-vdW": [-1.08, 0.41, 7.7, 8.3, 8.8], "RPBE": [-1.09, 0.34, 8.5, 8.9, 9.3], "bonds_at_the_saddle": "Si–H 1.61 Å", "log10_prefactor": 12.0}, {"step": "SiH2Cl* → SiHCl* + H*", "times": "8", "note": "Its lowest proposed path had no saddle. Any further barrier is the height of a pose on that path over the lowest one.", "rev-vdW-DF2": [-0.34, 0.4, 7.8, 8.5, 9.0], "r²SCAN+rVV10": [-0.44, 0.35, 8.2, 8.9, 9.3], "optB88-vdW": [-0.26, 0.5, 6.6, 7.5, 8.2], "RPBE": [-0.21, 0.6, 5.6, 6.7, 7.5], "log10_prefactor": 12.0}, {"step": "SiHCl* → SiH* + Cl*", "times": "4", "rev-vdW-DF2": [-0.33, 0.25, 9.8, 10.3, 10.6], "r²SCAN+rVV10": [-0.39, 0.34, 8.9, 9.5, 9.9], "optB88-vdW": [-0.25, 0.28, 9.5, 10.0, 10.4], "RPBE": [-0.37, 0.28, 9.5, 10.0, 10.4], "bonds_at_the_saddle": "Si–Cl 2.28 Å", "log10_prefactor": 12.5}, {"step": "SiHCl* → SiCl* + H*", "times": "4", "rev-vdW-DF2": [-0.14, 0.6, 6.9, 7.9, 8.7], "r²SCAN+rVV10": [-0.18, 0.69, 5.9, 7.1, 8.0], "optB88-vdW": [-0.06, 0.65, 6.3, 7.5, 8.3], "RPBE": [-0.19, 0.63, 6.5, 7.6, 8.4], "bonds_at_the_saddle": "Si–H 1.98 Å", "log10_prefactor": 13.2}, {"step": "SiCl* + Cl* → SiCl2*", "times": "4", "rev-vdW-DF2": [0.26, 0.56, 6.3, 7.3, 8.1], "r²SCAN+rVV10": [0.31, 0.68, 5.0, 6.3, 7.1], "optB88-vdW": [0.18, 0.5, 6.9, 7.8, 8.5], "RPBE": [0.37, 0.69, 4.9, 6.2, 7.1], "bonds_at_the_saddle": "Cl–Si 2.32 Å", "log10_prefactor": 12.2}, {"step": "SiCl2* → SiCl2(g)", "times": "4", "rev-vdW-DF2": [2.14, 2.14, -4.7, -1.0, 1.7], "r²SCAN+rVV10": [2.51, 2.51, -8.7, -4.2, -1.1], "optB88-vdW": [2.11, 2.11, -4.4, -0.7, 1.8], "RPBE": [1.42, 1.42, 3.0, 5.4, 7.0], "log10_prefactor": 17.9}, {"step": "SiH* → Si* + H*", "times": "4", "rev-vdW-DF2": [-0.4, 0.44, 8.8, 9.6, 10.1], "r²SCAN+rVV10": [-0.34, 0.53, 7.9, 8.8, 9.5], "optB88-vdW": [-0.42, 0.46, 8.6, 9.4, 10.0], "RPBE": [-0.44, 0.44, 8.8, 9.6, 10.1], "bonds_at_the_saddle": "Si–H 1.57 Å", "log10_prefactor": 13.4}, {"step": "1/2 Mo(s) + Si* → 1/2 MoSi2(s)", "times": "2", "reaction_energy_eV": {"rev-vdW-DF2": -0.72, "r²SCAN+rVV10": -0.85, "optB88-vdW": -0.66, "RPBE": -0.72}}, {"step": "2 H* → H2*", "times": "12", "rev-vdW-DF2": [0.98, 1.68, -3.9, -0.9, 1.2], "r²SCAN+rVV10": [1.19, 1.86, -5.8, -2.5, -0.1], "optB88-vdW": [1.0, 1.76, -4.7, -1.6, 0.6], "RPBE": [0.97, 1.75, -4.6, -1.5, 0.7], "bonds_at_the_saddle": "H–H 0.95 Å", "log10_prefactor": 13.8}, {"step": "H2* → H2(g)", "times": "12", "rev-vdW-DF2": [0.06, 0.06, 11.5, 11.4, 11.4], "r²SCAN+rVV10": [0.06, 0.06, 11.5, 11.5, 11.4], "optB88-vdW": [0.08, 0.08, 11.3, 11.3, 11.2], "RPBE": [-0.02, 0.0, 12.3, 12.1, 12.0], "log10_prefactor": 12.0}]}]}, "competing_reactions": {"fastest_steps_of_each_reactant_and_ligand": {"MoBr4*": [{"step": "MoBr4* → MoBr3* + Br*", "rev-vdW-DF2": [-2.04, 0.05, 12.0, 12.1, 12.2], "r²SCAN+rVV10": [-2.07, 0.04, 12.2, 12.2, 12.3], "optB88-vdW": [-1.9, 0.04, 12.1, 12.2, 12.3], "RPBE": [-2.21, 0.0, 13.0, 12.9, 12.8], "bonds_at_the_saddle": "Mo–Br 3.20 Å", "log10_prefactor": 12.6}, {"step": "MoBr4* + SiH3* → MoBr3* + SiH3Br*", "note": "Its top isn't a converged saddle, but is held where a learned potential's was.", "rev-vdW-DF2": [-0.82, 7.2, 7.9, 8.3], "r²SCAN+rVV10": [-0.73, 0.32, 7.8, 8.4, 8.8], "optB88-vdW": [-0.69, 0.47, 6.2, 7.0, 7.6], "RPBE": [0.52, 5.7, 6.6, 7.2], "log10_prefactor": 11.2}, {"step": "MoBr4* + Si* → MoBr3* + SiBr*", "rev-vdW-DF2": [-1.46, 2.3, 4.1, 5.3], "r²SCAN+rVV10": [-1.52, 1.28, -1.2, 1.2, 2.8], "optB88-vdW": [-1.3, 0.88, 3.0, 4.7, 5.8], "RPBE": [-1.6, 1.01, 1.6, 3.5, 4.8], "bonds_at_the_saddle": "Mo–Br 3.08 Å, Br–Si 2.42 Å", "log10_prefactor": 12.4}, {"step": "MoBr4* → MoBr4(g)", "rev-vdW-DF2": [2.99, 2.99, -13.0, -7.7, -3.9], "r²SCAN+rVV10": [3.01, 3.01, -13.3, -7.9, -4.1], "optB88-vdW": [2.96, 2.96, -12.8, -7.5, -3.8], "RPBE": [1.37, 1.37, 4.2, 6.6, 8.2], "log10_prefactor": 18.6}], "SiH3Cl*": [{"step": "SiH3Cl* → SiH3Cl(g)", "rev-vdW-DF2": [0.34, 0.34, 11.9, 12.3, 12.6], "r²SCAN+rVV10": [0.35, 0.35, 11.8, 12.2, 12.5], "optB88-vdW": [0.4, 0.4, 11.3, 11.8, 12.1], "RPBE": [-0.14, 0.0, 13.0, 13.1, 13.1], "log10_prefactor": 15.3}, {"step": "SiH3Cl* → SiH2Cl* + H*", "values": "as above"}, {"step": "SiH3Cl* → SiH3* + Cl*", "rev-vdW-DF2": [-1.19, 0.34, 7.9, 8.5, 8.9], "r²SCAN+rVV10": [-1.32, 0.41, 7.2, 7.9, 8.4], "optB88-vdW": [-1.19, 0.41, 7.2, 7.9, 8.4], "RPBE": [-1.22, 0.52, 6.0, 6.9, 7.6], "bonds_at_the_saddle": "Si–Cl 2.28 Å", "log10_prefactor": 11.5}]}, "the_precursor_alone": {"about": "One dose and purge of the precursor on the clean face at 400 °C, in rev-vdW-DF2's simulation.", "gases_given_off_less_taken_up_per_nm2": {"MoBr4(g)": -9.0, "SiBr4(g)": 5.1, "SiBr2(g)": 4.1, "MoBr3(g)": 0.0091, "Br(g)": 0.008}, "left_on_each_nm2": {"MoBr2*": 2.0, "MoBr3*": 1.1, "MoBr*": 0.23, "Br*": 0.063}, "one_of_its_routes": "3/20 MoSi2(s) + MoBr4(g) → 1/20 Mo3Si(s) + MoBr3* + 1/4 SiBr4(g)", "steps": [{"step": "MoBr4(g) → MoBr4*", "values": "as above"}, {"step": "MoBr4* → MoBr3* + Br*, with no saddle by assumption", "values": "as above"}, {"step": "5/7 MoSi2(s) → 1/7 Mo5Si3(s) + Si*", "times": "0.21", "reaction_energy_eV": {"rev-vdW-DF2": 0.59, "r²SCAN+rVV10": 0.69, "optB88-vdW": 0.53, "RPBE": 0.58}}, {"step": "3/4 Mo5Si3(s) → 5/4 Mo3Si(s) + Si*", "times": "0.04", "reaction_energy_eV": {"rev-vdW-DF2": 0.75, "r²SCAN+rVV10": 0.87, "optB88-vdW": 0.73, "RPBE": 0.77}}, {"step": "Br* + Si* → SiBr*", "times": "1/4", "values": "as above"}, {"step": "SiBr* + Br* → SiBr2*", "times": "1/4", "values": "as above"}, {"step": "SiBr2* + Br* → SiBr3*", "times": "1/4", "rev-vdW-DF2": [0.42, 0.52, 6.4, 7.4, 8.1], "r²SCAN+rVV10": [0.46, 0.63, 5.3, 6.4, 7.3], "optB88-vdW": [0.36, 0.58, 5.8, 6.9, 7.6], "RPBE": [0.25, 0.7, 4.5, 5.8, 6.7], "bonds_at_the_saddle": "Br–Si 2.42 Å", "log10_prefactor": 11.9}, {"step": "SiBr3* + Br* → SiBr4*", "times": "1/4", "rev-vdW-DF2": [1.61, 1.98, -7.9, -4.2, -1.6], "r²SCAN+rVV10": [1.72, 2.33, -11.6, -7.3, -4.2], "optB88-vdW": [1.63, 2.0, -8.0, -4.3, -1.7], "RPBE": [1.53, 2.05, -8.6, -4.8, -2.2], "bonds_at_the_saddle": "Si–Br 2.29 Å", "log10_prefactor": 13.2}, {"step": "SiBr4* → SiBr4(g)", "times": "1/4", "rev-vdW-DF2": [0.54, 0.54, 11.5, 12.3, 12.8], "r²SCAN+rVV10": [0.56, 0.56, 11.3, 12.1, 12.7], "optB88-vdW": [0.65, 0.65, 10.3, 11.3, 12.0], "RPBE": [-0.26, 0.0, 13.0, 13.1, 13.1], "log10_prefactor": 17.0}]}, "by_thermodynamics": {"about": "Each reactant's most favourable overall reaction by itself or with the film, whatever its rate, among the calculated solids and this network's gases, by rev-vdW-DF2's free energy at 300 °C.", "MoBr4": {"reaction": "8/7 MoSi2(s) + MoBr4(g) → 3/7 Mo5Si3(s) + SiBr4(g)", "electronic energy, and free energy at 200, 300 and 400 °C with each gas at 1 bar, in eV": {"rev-vdW-DF2": [-1.67, -1.53, -1.5, -1.47], "r²SCAN+rVV10": [-1.45, -1.31, -1.28, -1.25], "optB88-vdW": [-1.63, -1.49, -1.46, -1.43], "RPBE": [-1.31, -1.17, -1.14, -1.11]}, "agreement": "The functionals agree on the sign at 300 °C, where they differ by up to 0.36 eV, or 27% of its mean size."}, "SiH3Cl": {"reaction": "SiH3Cl(g) → 3/4 Si(s) + 1/4 SiCl4(g) + 3/2 H2(g)", "electronic energy, and free energy at 200, 300 and 400 °C with each gas at 1 bar, in eV": {"rev-vdW-DF2": [-0.21, -0.53, -0.59, -0.65], "r²SCAN+rVV10": [-0.18, -0.5, -0.56, -0.62], "optB88-vdW": [-0.17, -0.5, -0.56, -0.62], "RPBE": [-0.01, -0.33, -0.39, -0.45]}, "agreement": "The functionals agree on the sign at 300 °C, where they differ by up to 0.20 eV, or 38% of its mean size."}}, "decomposition_in_the_gas": {"method": "Single points in Gaussian bases in our DFT code, on PBE0-D3(BJ) structures, for the single steps that a search with the learned potential OrbMol-v2 found likeliest. Saddles have transition-state theory's rates, and bonds that break without one a ceiling, from rejoining at every collision. The rates are for 10 Pa of the vapour in 100 Pa of N2, and are forward ones alone, so less is lost where the products rejoin. Surfaces, chains and routes of several steps aren't counted, and can be far faster. Against 5 measured rates of silanes' and aluminium alkyls' eliminations at high pressure, the rates were off by a mean factor of 18.1 in ωB97M-V, 19.8 in PBE0-D3(BJ) and 86.0 in r²SCAN-D4. As free-energy barriers, in ωB97M-V, 8 differences between them of over 0.2 eV (0.68 on average) were 29% off, and 100% had the right sign. So ωB97M-V missed our pass mark (tenfold, with differences under 50% off and 85% right in sign). No transition metal's rate was checked, nor the slowing at low pressure. These rates aren't in the simulation.", "MoBr4": {"fastest_at_400_°C": "MoBr4 → MoBr3 + Br", "log10 of a ceiling on the calculated channels' forward rate per second at 200, 300 and 400 °C": {"ωB97M-V": [-12.1, -7.7, -4.7], "PBE0-D3(BJ)": [-14.4, -9.6, -6.3], "r²SCAN-D4": [-16.7, -11.4, -7.8], "ωB97M(2)": [-14.8, -9.8, -6.5], "CCSD(T)": [-13.7, -9.0, -5.8]}}, "SiH3Cl": {"fastest_at_400_°C": "SiH3Cl → SiHCl + H2", "log10 of the calculated channels' forward rate per second at 200, 300 and 400 °C": {"ωB97M-V": [-16.1, -11.2, -7.7], "PBE0-D3(BJ)": [-14.9, -10.2, -6.9], "r²SCAN-D4": [-14.4, -9.8, -6.6], "ωB97M(2)": [-17.2, -12.1, -8.5], "CCSD(T)": [-16.5, -11.5, -8.0]}}}}, "simulated_growth": {"about": "Simulated every 25 °C. Growth is the metal's atoms a nm² in the last cycle, and counts from 0.15. It's unlimited, as in chemical vapour deposition, if it's over 30 or if a dose of the precursor by itself still deposits over a quarter as much after 200 to 1,900 s of it, on the shared steps, which lack any traps or routes that this cycle's add. That deposit may then still be changing, by tenfold or more. What one reactant deposits otherwise is named at about that share, and etching is a net loss of the metal. Such rates assume an endless supply of gas. Self-limited growth needn't be saturated, since the cycle may clear the residues that stop a reactant by itself. A window is where growth is self-limited, the metal's share of the deposit is within 9 at.% of the film's, the precursor doesn't go on depositing with its residues, and no foreign solid is named. One is named only if it's favoured at the end of every dose (in unlimited growth, of the precursor's), among the elements and the incomplete set of compounds, nearly all binary, that were calculated. The face also has to hold over one atom a nm² of each of its foreign elements, even if only in whole ligands, so a solid may be favoured within a window too. Of several, the one that gains most for each of its atoms is named, though another may be more stable. Where the cycles swing, and no solid passes that test in all of them, one that passes it in over half of them is named. All four functionals put every checked deposition from a halide, a carbonyl or RuO4 too far uphill, by about half of its enthalpy's mean size, so a lack of growth, or etching, may be false even where they agree.", "doubt": "Any metal from the precursor by itself grows at this compound face's rates, though it would soon cover the face, so such growth may be false. MoBr3 leaves as fast as its vapour pressure in the model allows at 400 °C in r²SCAN+rVV10. That rate is an upper bound, and the pressure can be several powers of ten off, so any etching, onset or end of growth there is unsure. At 400 °C in rev-vdW-DF2; 425 °C in optB88-vdW the cycles don't settle, but swing, and their mean is given. Such swings need the model's uniform layer, and may not be real. Up to 400 °C the film is etched as MoBr3 in only some functionals (400 °C in RPBE), so that may be their error. At 400 °C that gas's vapour pressure is about 1e-4 Pa in rev-vdW-DF2, 1e-5 Pa in r²SCAN+rVV10, 1e-4 Pa in optB88-vdW and 1e8 Pa in RPBE. In rev-vdW-DF2 at 350 to 400 °C a dose converts or removes nearly all of the main solid in the one layer within reach, so with a deeper reach it might go on. Whether rev-vdW-DF2 has a window rests on which adsorbates are assumed to crowd each other.", "rev-vdW-DF2": {"outcomes": {"50 to 75 °C": "no growth of MoSi2, with solid MoBr2 favoured", "100 to 225 °C": "no growth of MoSi2", "250 to 325 °C": "self-limited growth, off the film's composition", "350 to 375 °C": "self-limited growth, off the film's composition; a dose converts or removes nearly all of the main solid within reach, so the amounts may depend on that assumed depth", "400 to 625 °C": "self-limited growth; a dose converts or removes nearly all of the main solid within reach, so the amounts may depend on that assumed depth", "650 °C": "unlimited growth; a dose converts or removes nearly all of the main solid within reach, so the amounts may depend on that assumed depth"}, "°C": [100, 150, 200, 250, 300, 350, 400], "Mo in a cycle": [0, 0, 0.026, 0.17, 0.86, 3.4, 9.2], "Si in a cycle": [0, 0, -0.015, 0.1, 0.52, 2.5, 18], "Mo from the precursor alone": [0, 0, 0.009, 0, -0.025, 0, 0], "still_changing_in_the_last_cycle": "150 and 200 °C", "where_the_layer_swings_from_cycle_to_cycle_so_that_the_last_ones'_mean_is_given": "400 to 425 °C", "at_225_°C_where_the_cycles_give_no_growth": {"left_on_each_nm2": {"MoBr3*": 2.4, "MoCl3*": 2.4, "H*": 2.3, "MoCl2*": 0.59}, "most_limiting_step": "SiH3Cl* → SiH2Cl* + H*, in the dose and purge of SiH3Cl. Its barrier on the bare face is 0.33 eV. Made ten times faster both ways, it raises the growth a few cycles later from 0.044 to 0.17, the most of 12 tried that pile up no residue. Over the last 20 of 200 more cycles the mean growth is 0.2 with that haste, and 0.043 without."}}, "r²SCAN+rVV10": {"outcomes": {"50 to 325 °C": "no growth of MoSi2", "350 to 425 °C": "self-limited growth, off the film's composition", "450 to 475 °C": "self-limited growth, off the film's composition; a dose converts or removes nearly all of the main solid within reach, so the amounts may depend on that assumed depth", "500 to 650 °C": "self-limited growth; a dose converts or removes nearly all of the main solid within reach, so the amounts may depend on that assumed depth"}, "°C": [100, 150, 200, 250, 300, 350, 400], "Mo in a cycle": [0, 0, 0, 0.0055, 0.042, 0.2, 0.64], "Si in a cycle": [0, 0, 0.0066, 0, 0.027, 0.13, 0.41], "Mo from the precursor alone": [0, 0, 0, 0, 0, 0, 0], "still_changing_in_the_last_cycle": "225 °C", "at_325_°C_where_the_cycles_give_no_growth": {"left_on_each_nm2": {"MoBr2*": 2.3, "MoCl2*": 2.0, "H*": 1.4, "MoCl3*": 1.1}, "most_limiting_step": "SiH3Cl* → SiH2Cl* + H*, in the dose and purge of SiH3Cl. Its barrier on the bare face is 0.36 eV. Made ten times faster both ways, it raises the growth a few cycles later from 0.096 to 0.34, the most of 16 tried that pile up no residue. Over the last 20 of 200 more cycles the mean growth is 0.34 with that haste, and 0.096 without."}}, "optB88-vdW": {"outcomes": {"50 to 200 °C": "no growth of MoSi2, with solid MoBr2 favoured", "225 to 250 °C": "no growth of MoSi2", "275 to 350 °C": "self-limited growth, off the film's composition", "375 to 400 °C": "self-limited growth, off the film's composition; a dose converts or removes nearly all of the main solid within reach, so the amounts may depend on that assumed depth", "425 to 650 °C": "self-limited growth; a dose converts or removes nearly all of the main solid within reach, so the amounts may depend on that assumed depth"}, "°C": [100, 150, 200, 250, 300, 350, 400], "Mo in a cycle": [0, 0, 0.0075, 0.057, 0.37, 1.5, 3.9], "Si in a cycle": [0, 0, 0, 0.018, 0.14, 0.68, 2.2], "Mo from the precursor alone": [0, 0.018, 0.0087, -0.043, 0, 0, 0], "still_changing_in_the_last_cycle": "150 °C", "where_the_layer_swings_from_cycle_to_cycle_so_that_the_last_ones'_mean_is_given": "425 °C", "at_250_°C_where_the_cycles_give_no_growth": {"left_on_each_nm2": {"H*": 2.4, "MoBr3*": 2.1, "MoCl3*": 1.9, "MoBr2*": 0.82}, "most_limiting_step": "Br* + H* → HBr*, in the dose and purge of MoBr4. Its barrier on the bare face is 1.87 eV. Made ten times faster both ways, it raises the growth a few cycles later from 0.057 to 0.17, the most of 15 tried that pile up no residue. Over the last 20 of 200 more cycles the mean growth is 0.17 with that haste, and 0.055 without."}}, "RPBE": {"outcomes": {"50 to 375 °C": "no growth of MoSi2", "400 to 575 °C": "etching", "600 °C": "self-limited growth, off the film's composition", "625 to 650 °C": "self-limited growth, off the film's composition; a dose converts or removes nearly all of the main solid within reach, so the amounts may depend on that assumed depth"}, "°C": [100, 150, 200, 250, 300, 350, 400], "Mo in a cycle": [0, 0, 0, 0, -0.019, -0.052, -0.16], "Si in a cycle": [-0.0053, 0, 0, -0.007, 0, -0.1, -0.33], "Mo from the precursor alone": [0.011, -0.011, 0, -0.013, -0.038, "etches all within reach", "etches all within reach"], "still_changing_in_the_last_cycle": "275 and 325 °C", "where_the_layer_swings_from_cycle_to_cycle_so_that_the_last_ones'_mean_is_given": "400 to 425 and 575 to 600 °C", "at_375_°C_where_the_cycles_give_no_growth": {"left_on_each_nm2": {"MoCl*": 5.0, "MoBr*": 4.3, "MoBr2*": 0.57, "Cl*": 0.22}}}, "rev-vdW-DF2, if every adsorbate crowds every other": {"50 to 150 °C": "no growth of MoSi2, with solid MoBr2 favoured", "175 to 375 °C": "no growth of MoSi2", "400 °C": "self-limited growth, off the film's composition", "425 °C": "self-limited growth, off the film's composition; a dose converts or removes nearly all of the main solid within reach, so the amounts may depend on that assumed depth", "450 to 600 °C": "self-limited growth; a dose converts or removes nearly all of the main solid within reach, so the amounts may depend on that assumed depth", "625 to 650 °C": "unlimited growth; a dose converts or removes nearly all of the main solid within reach, so the amounts may depend on that assumed depth"}, "rev-vdW-DF2, if a metal atom can join or leave the film with one halogen, as at a kink": {"50 to 100 °C": "no growth of MoSi2, with solid MoBr2 favoured", "125 to 225 °C": "no growth of MoSi2", "250 to 325 °C": "self-limited growth, off the film's composition", "350 to 375 °C": "self-limited growth, off the film's composition; a dose converts or removes nearly all of the main solid within reach, so the amounts may depend on that assumed depth", "400 to 625 °C": "self-limited growth; a dose converts or removes nearly all of the main solid within reach, so the amounts may depend on that assumed depth", "650 °C": "unlimited growth; a dose converts or removes nearly all of the main solid within reach, so the amounts may depend on that assumed depth"}}, "one_simulated_cycle": {"about": "The mean of the last 30 of the 100 cycles, which swing, of rev-vdW-DF2's simulation at 400 °C, on each nm². Only the largest amounts are given.", "doses": [{"dose": "MoBr4", "gases_given_off_less_taken_up": {"MoBr4(g)": -9.2, "SiBr2(g)": 9.2, "SiBr4(g)": 2.9, "HBr(g)": 0.069, "MoBr3(g)": 0.0089, "Br(g)": 0.0082}, "left_after_its_purge": {"MoBr2*": 2.0, "MoCl*": 1.5, "MoBr3*": 1.1, "Cl*": 0.77, "MoBr*": 0.23, "Br*": 0.064}, "change_in_solids": {"MoSi2(s)": -4.9, "Mo(s)": 4.8, "Mo3Si(s)": 1.6, "Mo5Si3(s)": -0.025}}, {"dose": "SiH3Cl", "gases_given_off_less_taken_up": {"H2(g)": 59, "SiH3Cl(g)": -46, "SiCl2(g)": 16, "HCl(g)": 14, "HBr(g)": 6.6}, "left_after_its_purge": {"Si*": 3.7, "Cl*": 2.3, "Br*": 0.91, "H*": 0.073}, "change_in_solids": {"MoSi2(s)": 14, "Mo(s)": -4.8, "Mo3Si(s)": -1.6, "Mo5Si3(s)": 0.095}}]}, "simulated_window_up_to_400_°C": {"rev-vdW-DF2": "400 °C", "r²SCAN+rVV10": "none", "optB88-vdW": "none", "RPBE": "none", "agreement": "The functionals disagree on whether there is one.", "rev-vdW-DF2, if every adsorbate crowds every other": "none", "rev-vdW-DF2, if a metal atom can join or leave the film with one halogen, as at a kink": "400 °C", "caveat": "Within rev-vdW-DF2's window, a long dose of the precursor by itself favours solid MoBr2. It might go on decomposing on that solid, which the model can't show, so a real window may end far lower.", "solids_within_a_cycle": "At 400 °C, in most or all of the last cycles, rev-vdW-DF2 favours solid MoBr2 after MoBr4, by 0.07 eV an atom. The model keeps such atoms on top, for another dose to remove, so a real film may be less pure, or that solid.", "self-limited growth, without the window's other conditions": {"rev-vdW-DF2": "250 to 400 °C", "r²SCAN+rVV10": "350 to 400 °C", "optB88-vdW": "275 to 400 °C", "RPBE": "none"}}}